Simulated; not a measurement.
{"formula": "C3H6N2O4", "space_group": "P2_1/c", "property": "spin–orbit splittings at the band edges", "method": {"name": "r²SCAN with spin–orbit coupling", "program": "dft", "known_error": "In our tests on 11 semiconductors with no atom heavier than tellurium, r²SCAN's split-off energies were typically 5% under the measured ones (in Carrier and Wei, arXiv:cond-mat/0403409), while its gaps are usually too narrow, and its spin splittings have had only one test against measurement (Sakano et al., arXiv:1205.3005)."}, "notes": ["The bands, and so the gap, were made self-consistent with spin–orbit coupling, with no atom moved.", "The crystal has an inversion, which with time reversal keeps every level twofold, so no band's spins are split.", "Coordinates of k are in the reciprocal axes of the conventional cell.", "The remaining notes are on the crystal's structure and ground state.", "In a crystal of molecules, the gap in r²SCAN+rVV10 was typically 35 to 45% narrower than by G₀W₀ in our tests."], "structure": {"cell": {"a": 9.84, "b": 5.827, "c": 9.382, "beta": 104.42}, "sites": [["C", "4e", 0.0637, 0.1981, 0.35], ["C", "4e", 0.1741, 0.2012, 0.2646], ["C", "4e", 0.4211, 0.215, 0.3177], ["H", "4e", 0.0399, 0.6993, 0.2265], ["H", "4e", 0.0728, 0.1515, 0.9211], ["H", "4e", 0.0729, 0.0434, 0.4173], ["H", "4e", 0.1701, 0.1445, 0.6982], ["H", "4e", 0.1693, 0.0502, 0.195], ["H", "4e", 0.473, 0.7363, 0.4589], ["O", "4e", 0.2387, 0.6951, 0.4665], ["O", "4e", 0.3038, 0.705, 0.1965], ["O", "4e", 0.3101, 0.1995, 0.3723], ["O", "4e", 0.4211, 0.2119, 0.1887], ["N", "4e", 0.3263, 0.75, 0.0777], ["N", "4e", 0.4618, 0.7372, 0.0634]], "relaxed_in": "r²SCAN+rVV10", "starting_structure": "a measured one from the Crystallography Open Database"}, "values": {"r²SCAN_gap_without_the_coupling_eV": 4.15, "r²SCAN_gap_with_the_coupling_eV": 4.15, "valence_top_at": "near k = (0, 0.33, 0)", "conduction_bottom_at": "near k = (0.42, 0.29, −0.04)", "valence_spin_splitting_meV": 0, "valence_spin_splitting_coefficient_α_eV_Å": 0, "conduction_spin_splitting_meV": 0, "conduction_spin_splitting_coefficient_α_eV_Å": 0}, "ground_state": {"method": "r²SCAN+rVV10", "program": "dft", "energy_above_hull_meV_per_atom": 425, "magnetic_order": "none"}, "notes_on_the_results": {"notes": ["Without the coupling, neither edge is a threefold level that lies clear of the other bands, so no split-off energy is given.", "The remaining notes are on the crystal's structure and ground state.", "Its volume ends 6% smaller than in the measured structure from which it began. The calculation leaves out thermal and zero-point expansion."]}, "run_times": {"this_property": ["r²SCAN single point, 2 runs (60 atoms): 8 s (80 k-points) and 9 s (16 k-points) on 16 vCPUs.", "r²SCAN single point with band energies, 3 runs (60 atoms, 16 k-points): from 6 s (bands at 20 k-points) to 31 s (bands at 74 k-points) on 16 vCPUs, summing to 52 s.", "r²SCAN+SOC single point with band energies (60 atoms, 16 k-points, with a search for the band edges over many further k-points): 15 s on 16 vCPUs (AMD EPYC).", "Together these used 22 vCPU-minutes."]}}